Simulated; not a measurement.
{"formula": "MgSiAsP", "space_group": "Cc", "property": "vacancy", "of": {"defect": "Mg vacancy", "charge": 0}, "method": {"name": "r²SCAN supercell, relaxed in a fixed cell", "program": "dft", "known_error": "In 25 pure metals the vacancy's energy was 0.3 eV from the measured one on average and up to 1.1 eV off, and five vacancies other than O's in compounds with a gap were 0.2 to 1.1 eV too low; no alloy or metallic compound was checked, and of magnetic compounds only two oxides, whose O vacancies were 0.3 and 0.9 eV too high."}, "notes": ["It is in a supercell of 64 atoms that repeats every 11.6 Å.", "In the compound the chemical potential of Mg is at most its element's, and wherever it is lower, the vacancy costs less by as much.", "Only the neutral defect was calculated, though in a crystal with a gap a charged one may cost less.", "The remaining notes are on the crystal's structure and ground state.", "The gap in r²SCAN is typically 20 to 30% too narrow, by our tests."], "values": {"formation_energy_with_its_atom_put_in_its_element_eV": 3.95, "the_same_with_no_atom_moved_eV": 4.16, "element_as": "hcp Mg (space group P6_3/mmc)", "change_of_net_moment_muB": 0.0}, "structure": {"cell": {"a": 8.232, "b": 8.232, "c": 6.594, "beta": 127.78}, "sites": [["Mg", "4a", 0, 0.1317, 0], ["Si", "4a", 0.0118, 0.3802, 0.4996], ["As", "4a", 0.1519, 0.1429, 0.7494], ["P", "4a", 0.1127, 0.3969, 0.2502]], "relaxed_in": "r²SCAN", "starting_structure": "a calculated one from the Open Quantum Materials Database"}, "ground_state": {"method": "r²SCAN", "program": "dft", "energy_above_hull_meV_per_atom": 2, "magnetic_order": "none"}, "notes_on_the_results": {"notes": ["Relaxing moves the nearest atoms: 2 P by between 0.21 Å inwards and 0.07 Å outwards; 2 As by between 0.29 Å inwards and 0.02 Å outwards.", "Some of its spins oppose each other, with up to 0.2 μB on one atom. The crystal's gap in r²SCAN is 1.53 eV, and the vacancy leaves 2.0 empty states in it, about 0.3 eV above the valence band.", "A learned potential (PET-OMat) gave DFT its first guess, and found no other low minimum by pushing the atoms around this vacancy. From the undistorted crystal, DFT reached the same energy. Four further starting structures for DFT had a new bond between two of the vacancy's anions. Those gave no clearly lower form."]}, "run_times": {"this_property": ["The learned potential PET-OMat, relaxations of a supercell with a vacancy (63 atoms, 1 defect position): 38 s on 16 vCPUs (Intel Xeon).", "r²SCAN relaxation in a fixed cell, 17 runs (9 k-points): from 43 s (63 atoms, 5 steps) to 3.6 min (63 atoms, spin-polarised, 11 steps) on 16 vCPUs (AMD EPYC), summing to 33 min.", "r²SCAN single point, 22 runs (63 atoms, spin-polarised): from 48 s (9 k-points) to 92 s (12 k-points) on 16 vCPUs (AMD EPYC), summing to 22 min.", "r²SCAN single point, 2 runs (8 atoms): 8 s (72 k-points) and 12 s (96 k-points) on 4 vCPUs (AMD EPYC).", "Together these used 15 vCPU-hours.", "Its runs, timed or not, include those on the perfect crystal, but not any shared ones behind its element's energy."]}}